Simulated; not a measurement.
{"formula": "Nb3Pd2Cu", "space_group": "P4/mmm", "property": "electric field gradients and quadrupole couplings", "method": {"name": "r²SCAN", "program": "our DFT code", "known_error": "In our tests on 74 crystals, 83 quadrupole couplings of various elements lay typically 10% from the measured ones, and within 25% four times in five, though small ones can be far off."}, "notes": ["The gradients are for atoms at rest. Vzz is the tensor's principal value of largest size. A coupling is the size of eQVzz/h, for the isotope's tabulated quadrupole moment Q (Stone, IAEA, INDC(NDS)-0833, 2021). A site's number counts its element's sites in the structure's order.", "The gradient at Pd is what is left of large parts that cancel. In our repeats of gradients over 0.3 × 10²¹ V/m² that passed our other checks, our DFT code's and VASP's sizes differed by over a quarter at 3 of 36 sites of Pd and 12 of 55 of Pt."], "caution": "Some of these results are doubtful; see the notes after them.", "structure": {"cell": {"a": 2.782, "c": 12.133}, "sites": [["Nb", "1a", 0, 0, 0], ["Nb", "2g", 0, 0, 0.3415], ["Pd", "2h", 0.5, 0.5, 0.1695], ["Cu", "1d", 0.5, 0.5, 0.5]], "relaxed_in": "r²SCAN", "starting_structure": "a calculated one from the Alexandria database"}, "values": {"sites": {"Nb1": {"Vzz_1e21_V_per_m2": -1.14, "asymmetry": 0.0, "isotope": "93Nb", "quadrupole_coupling_size_MHz": 8.79, "highest_NQR_line_MHz": 1.47}, "Nb2": {"Vzz_1e21_V_per_m2": null}, "Pd": {"Vzz_1e21_V_per_m2": -0.93, "asymmetry": 0.0, "isotope": "105Pd", "quadrupole_coupling_size_MHz": 14.8, "highest_NQR_line_MHz": 4.44}, "Cu": {"Vzz_1e21_V_per_m2": -2.65, "asymmetry": 0.0, "Vzz_axis": "along c", "isotope": "63Cu", "quadrupole_coupling_size_MHz": 14.1, "highest_NQR_line_MHz": 7.06}}}, "ground_state": {"method": "r²SCAN", "program": "our DFT code", "energy_above_hull_meV_per_atom": 62, "magnetic_order": "none"}, "notes_on_the_results": {"notes": ["In 10²¹ V/m², Vzz comes out as −0.23 (asymmetry 0.00) at Nb2. That isn't given as a value, since it changes much with the k-points.", "By Löwdin's projections, Cu's d orbitals hold 9.62 electrons, and dxy + dx²−y² − (dxz + dyz)/2 − dz² is +0.04, with z along the axis of Vzz. These counts move charge from anions to cations, so they compare only between sites with like neighbours, and to about 0.03 electron. A positive imbalance makes Vzz more positive, but uneven p orbitals, which aren't counted, often outweigh it.", "At Nb1 and Pd, a coarser mesh of k-points may change the gradient by up to a quarter, or by 0.04 × 10²¹ V/m² where it is small."]}, "run_times": {"this_property": ["Our DFT code, r²SCAN single point with electric field gradients (6 atoms, 4,232 k-points): 14 s on 16 vCPUs (AMD EPYC).", "Our DFT code, r²SCAN single point with electric field gradients (6 atoms, 2,048 k-points): 21 s on 4 vCPUs (AMD EPYC).", "Our DFT code, r²SCAN single point (6 atoms, 900 k-points): 19 s on 4 vCPUs (AMD EPYC).", "Together these used 6.4 vCPU-minutes."]}}